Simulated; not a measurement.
{"material": "Al0.75Sc0.25N with Zr on 6.25% of the cation sites and compensating vacancies on 2.08% of the cation sites, as a (0001) film at -1% biaxial strain", "series": ["Al0.75Sc0.25N with 3 X on cation sites and 1 cation vacancy, in a cell of 48 formula units, as a film at -1% strain: the element X changes", "Al0.75Sc0.25N with 3 Zr on cation sites and 1 cation vacancy, in a cell of 48 formula units, as a film: the strain changes"], "method": "Plane-wave PAW DFT in our DFT code, with static nuclei, in a neutral periodic cell of 48 formula units, Al32Sc12Zr3N48. Structures were searched with the learned potential PET-MAD, which also proposed the steps, and relaxed on r²SCAN+rVV10's forces at the k-point (¼, ¼, ¼). Values in r²SCAN, PBEsol and LDA are each relaxed again in that functional, on its own lattice, and HSE06's are single points on the r²SCAN+rVV10 structures. Energies, gaps and charges are taken on four k-points that include Γ, after a search for lower electronic states, which also tries spin in the main method, and in the others if the gap is narrow. A gap is between the last filled and the first empty level there, a defect's included. The smooth cutoff is centred at 570 eV, or 510 eV in HSE06. The film is a bulk cell with no surfaces, whose plane is held at this strain from the same composition's stress-free wurtzite phase (positive is tensile). Its height is free. The cations are in one fixed quasi-random arrangement. Coordinations are Hoppe's effective ones, with their weighted bond lengths. PET-MAD tried each compensating vacancy or guest anion on each site in turn, separately in each stress-free phase. The layered structure is the wurtzite's own cell, relaxed with each column's mean buckling held at zero, so it needn't be a minimum. Two cells' levels are lined up by the mean electrostatic potential at their N atoms. There is no vibrational, surface or interface energy.", "known_errors": ["The checks against measurements give mean differences, for r²SCAN+rVV10 unless another method is named. Our marks were set beforehand. A value's is in brackets, and changes between compositions or stresses have to be within 50% of their size, with 80% going the right way.", "The lattice constant a, against AlScN and GaScN films: 0.8% off on 13 values (mark 1%); the changes are 31% off; 9 of 9 go the right way. This met our marks.", "The ratio c/a, against AlScN, AlBN, GaScN and ZnMgO films: 0.9% off on 20 values (mark 1.5%); the changes are 33% off; 12 of 12 go the right way. This met our marks.", "The HSE06 gap, against AlScN, AlBN, AlYN and ZnMgO films: 12% off on 13 values (mark 10%); the changes are 39% off; 7 of 8 go the right way. This missed our marks.", "The dopant's share past which rock salt is lower than wurtzite, against where it first appears in films: 33% off on 4 values (mark 25%). This missed our marks. It's 49% against 35 to 40% in AlScN, 37% against 58% in ZnMgO, and 19% against 30% in AlCrN.", "Other dopants weren't checked, nor the effects of vacancies or strain.", "VASP's r²SCAN+rVV10 differs by 1% on 7 energies (of 339 meV per formula unit on average).", "In undoped crystals, on 33 energies (of 350 meV per formula unit on average), the differences from the RPA are 3% for r²SCAN+rVV10, 5% for r²SCAN, 9% for PBEsol, 6% for LDA and 4% for HSE06.", "A doped cell's stress-free phases are searched twice, the second time harder. So a lower form may remain.", "Another quasi-random arrangement of the dopants changed 36 energies between phases by 5% on average, and 27 meV per formula unit at most."], "energy_over_the_wurtzite_phase_meV_per_formula_unit": {"layered hexagonal (held flat)": {"r²SCAN+rVV10": 258.0, "r²SCAN": 265.9, "PBEsol": 213.5, "LDA": 212.1, "HSE06": 253.3, "methods_agree_on_the_sign": "yes"}}, "lowest_of_these": {"r²SCAN+rVV10": "wurtzite", "r²SCAN": "wurtzite", "PBEsol": "wurtzite", "LDA": "wurtzite", "HSE06": "wurtzite"}, "changes": {"from": "Al0.75Sc0.25N with Zr on 6.25% of the cation sites and compensating vacancies on 2.08% of the cation sites, as a (0001) film at 0% biaxial strain", "the layered hexagonal (held flat) phase's energy over the wurtzite phase's, in meV per formula unit": {"r²SCAN+rVV10": 57.4, "r²SCAN": 56.7, "PBEsol": 54.9, "LDA": 56.8, "HSE06": 56.4, "methods_agree_on_the_sign": "yes"}, "the wurtzite phase's gap, in eV": {"r²SCAN+rVV10": 0.01, "r²SCAN": 0.0, "PBEsol": 0.02, "LDA": 0.03, "HSE06": 0.0, "methods_agree_on_the_sign": "too close to tell"}, "the wurtzite phase's last filled and first empty levels, in eV": {"HSE06": [0.02, 0.01]}}, "phases": {"wurtzite": {"search": "PET-MAD relaxed 17 starts, of which 17 kept this phase, and r²SCAN+rVV10 refined 1.", "r²SCAN+rVV10": {"a_A": 3.243, "c_A": 4.989, "c_over_a": 1.538, "mean_u": 0.3985, "least_and_most_buckling_of_a_column_A": [0.06, 0.63], "volume_per_cation_site_A3": 22.72, "by_element": {"Al": {"coordination": 4.0, "bond_A": 1.895, "bader_charge_e": 2.5}, "Sc": {"coordination": 4.0, "bond_A": 2.074, "bader_charge_e": 1.88}, "Zr": {"coordination": 4.4, "bond_A": 2.097, "bader_charge_e": 2.32}, "N": {"coordination": 3.7, "bond_A": 1.935, "bader_charge_e": -2.28}}, "mean_stress_in_the_plane_GPa": -3.2}, "r²SCAN": {"a_A": 3.246, "c_A": 5.004}, "PBEsol": {"a_A": 3.251, "c_A": 4.971}, "LDA": {"a_A": 3.228, "c_A": 4.92}, "gap_eV": {"r²SCAN+rVV10": 2.78, "r²SCAN": 2.79, "PBEsol": 2.42, "LDA": 2.4, "HSE06": 3.59}, "lowest_sites_found": [{"what": "cation vacancy", "bonded_sites": ["N", "N", "N", "N"], "nearest_dopant_A": 3.1}]}, "layered hexagonal (held flat)": {"r²SCAN+rVV10": {"a_A": 3.243, "c_A": 4.561, "c_over_a": 1.407, "mean_u": 0.5, "least_and_most_buckling_of_a_column_A": [0.0, 0.0], "volume_per_cation_site_A3": 20.77, "by_element": {"Al": {"coordination": 3.4, "bond_A": 1.838, "bader_charge_e": 2.52}, "Sc": {"coordination": 4.2, "bond_A": 2.037, "bader_charge_e": 1.85}, "Zr": {"coordination": 4.4, "bond_A": 2.041, "bader_charge_e": 2.3}, "N": {"coordination": 3.4, "bond_A": 1.887, "bader_charge_e": -2.28}}, "mean_stress_in_the_plane_GPa": -26.6}, "r²SCAN": {"a_A": 3.246, "c_A": 4.583}, "PBEsol": {"a_A": 3.251, "c_A": 4.529}, "LDA": {"a_A": 3.228, "c_A": 4.476}, "gap_eV": {"r²SCAN+rVV10": 1.93, "r²SCAN": 1.97, "PBEsol": 1.5, "LDA": 1.44, "HSE06": 2.68}, "last_filled_and_first_empty_levels'_shifts_from_the_wurtzite_phase_eV": {"HSE06": [0.63, -0.28]}}}, "r²SCAN+rVV10_structure_of_the_wurtzite_phase": {"cell_A": [[9.729, 0.0, 0.0], [0.0, 11.234, 0.0], [0.0, 0.0, 9.978]], "fractional_positions": {"Al": "0.9999 0.0042 0.0042; 0.1612 0.2509 0.0029; 0.9999 0.1628 0.2529; 0.1642 0.4061 0.2492; 0.9965 0.9995 0.5044; 0.1528 0.2533 0.5021; 0.9973 0.1624 0.7563; 0.1646 0.4174 0.7561; 0.0005 0.4910 0.9994; 0.1578 0.9230 0.2582; 0.0069 0.4987 0.5045; 0.1602 0.7543 0.5140; 0.9925 0.6693 0.7547; 0.1612 0.9218 0.7516; 0.3296 0.1721 0.2660; 0.5015 0.4071 0.2673; 0.5077 0.2430 0.4987; 0.3317 0.4953 0.0079; 0.4991 0.7571 0.0015; 0.5062 0.9235 0.2612; 0.5123 0.7562 0.5047; 0.5009 0.9160 0.7480; 0.8393 0.2445 0.0051; 0.6670 0.1609 0.2570; 0.6733 0.9973 0.5073; 0.8377 0.2333 0.5035; 0.6722 0.1565 0.7520; 0.8359 0.7583 0.9995; 0.8336 0.9253 0.2587; 0.8305 0.7542 0.5068; 0.6740 0.6837 0.7527; 0.8420 0.9180 0.7503", "Sc": "0.1619 0.7518 0.9804; 0.3280 0.0038 0.0085; 0.4989 0.2516 0.9992; 0.3297 0.9936 0.4859; 0.3263 0.1675 0.7327; 0.5060 0.4178 0.7137; 0.3358 0.6738 0.2444; 0.3303 0.4986 0.4821; 0.3383 0.6667 0.7414; 0.6719 0.9948 0.9938; 0.8247 0.4083 0.2742; 0.6631 0.6701 0.2522", "Zr": "0.9998 0.6686 0.2469; 0.8382 0.4121 0.7115; 0.6700 0.5039 0.9743", "N": "0.9985 0.0023 0.1952; 0.1643 0.2445 0.1955; 0.0015 0.1587 0.4423; 0.1507 0.4095 0.4351; 0.0019 0.0027 0.6938; 0.1406 0.2604 0.6920; 0.0008 0.1658 0.9477; 0.1666 0.4168 0.9486; 0.0046 0.4906 0.1903; 0.1637 0.7668 0.1892; 0.0003 0.6653 0.4556; 0.1439 0.9078 0.4450; 0.0157 0.5127 0.6953; 0.1515 0.7575 0.7100; 0.9806 0.6541 0.9489; 0.1549 0.9279 0.9393; 0.3303 0.0043 0.2283; 0.4994 0.2427 0.2119; 0.3256 0.1782 0.4599; 0.4997 0.4015 0.4555; 0.3309 0.9855 0.6965; 0.5176 0.2358 0.6904; 0.3189 0.1746 0.9416; 0.4867 0.4222 0.9352; 0.3327 0.4854 0.2051; 0.4985 0.7713 0.1886; 0.3328 0.6891 0.4603; 0.5172 0.9173 0.4483; 0.3183 0.4930 0.6888; 0.5156 0.7575 0.6938; 0.3453 0.6589 0.9593; 0.4928 0.9116 0.9362; 0.6681 0.0010 0.2030; 0.8326 0.2359 0.1971; 0.6716 0.1590 0.4467; 0.8541 0.3995 0.4842; 0.6712 0.9937 0.7021; 0.8330 0.2248 0.6921; 0.6798 0.1704 0.9403; 0.8498 0.4017 0.9413; 0.6535 0.4895 0.1903; 0.8367 0.7680 0.1889; 0.6720 0.6870 0.4474; 0.8365 0.9190 0.4495; 0.6773 0.5195 0.7465; 0.8386 0.7560 0.6970; 0.6683 0.6913 0.9500; 0.8532 0.9137 0.9387"}}, "run_times": ["one phase's search with PET-MAD, and its r²SCAN+rVV10 relaxations in our DFT code, 2 runs (95 atoms): 313 to 456 s each on 8 vCPUs (AMD EPYC).", "one phase's r²SCAN+rVV10 relaxations in our DFT code as a clamped film, with starts and steps from PET-MAD (95 atoms): 133 s on 8 vCPUs (Intel Xeon).", "one route's r²SCAN+rVV10 relaxations and elastic bands in our DFT code, with starts and steps from PET-MAD (95 atoms): 628 s on 8 vCPUs (AMD EPYC 9755).", "r²SCAN+rVV10 single points in our DFT code, with a search for lower electronic states and Bader charges (95 atoms): 596 s on 8 vCPUs (AMD EPYC 9755).", "the phases, bands and saddle relaxed again in r²SCAN, in our DFT code, with steps from PET-MAD (95 atoms): 678 s on 8 vCPUs (AMD EPYC 9755).", "r²SCAN single points in our DFT code, with a search for lower electronic states (95 atoms): 288 s on 8 vCPUs (AMD EPYC 9755).", "the phases, bands and saddle relaxed again in PBEsol, in our DFT code, with steps from PET-MAD (95 atoms): 368 s on 8 vCPUs (AMD EPYC 9755).", "PBEsol single points in our DFT code, with a search for lower electronic states (95 atoms): 49 s on 8 vCPUs (AMD EPYC 9755).", "the phases, bands and saddle relaxed again in LDA, in our DFT code, with steps from PET-MAD (95 atoms): 412 s on 8 vCPUs (AMD EPYC 9755).", "LDA single points in our DFT code, with a search for lower electronic states (95 atoms): 40 s on 8 vCPUs (AMD EPYC 9755).", "HSE06 single points in our DFT code, with a search for lower electronic states (95 atoms): 26 s on one H100."]}